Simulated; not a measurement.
{"formula": "Ba2Gd(BO3)2Cl", "space_group": "P2_1/m", "property": "dielectric response", "method": {"name": "r²SCAN finite displacements for the vibrations and the Born charges, by forces and Berry phases, and HSE06 perturbation theory for the electronic permittivity, at 0 K, in its magnetic order", "program": "dft", "known_error": "In our tests of this method on magnetic insulators in which HSE06 gave a value, most of them with a U, the electronic permittivity was typically 5% from the measured one (12 crystals, whose mean errors reached 10%), and the static one typically 7% (15, many measured at room temperature, whose mean errors reached 21%)."}, "notes": ["Perturbation theory here doesn't take r²SCAN with spin, so the electronic permittivity is HSE06's, on the same structure.", "The indices and the reflectance, at normal incidence, hold well below the gap and above the vibrations, and the polarisability is by Clausius and Mossotti's relation. A single permittivity is a mean over directions, and the single index and the reflectance follow from the mean electronic permittivity. The principal indices are listed lowest first, and the birefringence is their spread.", "Tensors have x along a and y in the plane of a and b, and a Born tensor is that of the atom at its site's listed position, with a row for each direction of the field. An element's sites are numbered in the structure's order.", "The listed frequencies are harmonic, at Γ and transverse, with each degenerate set given once. Stability away from Γ wasn't calculated.", "The remaining notes are on the crystal's structure and ground state.", "The gap in r²SCAN is typically 20 to 30% too narrow, by our tests.", "r²SCAN can choose the wrong magnetic order, or give one to a crystal that really has none."], "values": {"static_permittivity": 11.6, "electronic_permittivity": 3.03, "ionic_permittivity": 8.62, "refractive_index": 1.74, "principal_refractive_indices": [1.686, 1.763, 1.773], "birefringence": 0.087, "reflectance_below_the_gap": 0.073, "electronic_polarisability_Å3_per_formula_unit": 18.9, "static_permittivity_tensor": [[9.88, 0, 0.46], [0, 13.5, 0], [0.46, 0, 11.6]], "electronic_permittivity_tensor": [[3.08, 0, -0.12], [0, 3.11, 0], [-0.12, 0, 2.9]], "born_charges_e": [{"site": "Ba1", "mean": 2.68, "tensor": [[2.9, 0, -0.13], [0, 2.72, 0], [-0.18, 0, 2.42]]}, {"site": "Ba2", "mean": 2.67, "tensor": [[2.42, 0, -0.35], [0, 2.66, 0], [-0.3, 0, 2.92]]}, {"site": "Gd", "mean": 3.95, "tensor": [[4.11, 0, 0.02], [0, 3.82, 0], [0.19, 0, 3.94]]}, {"site": "B1", "mean": 2.1, "tensor": [[1.92, 0, -1.1], [0, 2.98, 0], [-1.26, 0, 1.4]]}, {"site": "B2", "mean": 2.08, "tensor": [[3.03, 0, -0.45], [0, 2.74, 0], [-0.56, 0, 0.48]]}, {"site": "O1", "mean": -1.99, "tensor": [[-2.18, 0, 0.59], [0, -1.66, 0], [0.66, 0, -2.13]]}, {"site": "O2", "mean": -2.0, "tensor": [[-3.29, 0, 0.16], [0, -1.57, 0], [0.28, 0, -1.15]]}, {"site": "O3", "mean": -2.07, "tensor": [[-1.57, -0.2, 0.37], [-0.18, -2.67, 0.53], [0.36, 0.44, -1.96]]}, {"site": "O4", "mean": -2.03, "tensor": [[-2.15, 0.2, 0.26], [0.19, -2.5, -0.4], [0.25, -0.33, -1.44]]}, {"site": "Cl", "mean": -1.3, "tensor": [[-1.46, 0, -0.01], [0, -1.35, 0], [-0.03, 0, -1.1]]}], "infrared_active_frequencies_cm-1": [49, 52, 80, 84, 97, 100, 123, 133, 144, 146, 167, 170, 195, 200, 229, 233, 256, 269, 293, 300, 333, 563, 580, 600, 654, 744, 755, 942, 954, 1181, 1207, 1266, 1344], "permittivity_that_each_adds": [0.41, 0.1, 0.97, 2.0, 0.01, 0.15, 0.01, 0.47, 0.01, 1.02, 0.16, 0.3, 0.0, 0.28, 0.53, 0.74, 0.39, 0.04, 0.3, 0.3, 0.02, 0.0, 0.0, 0.01, 0.0, 0.04, 0.01, 0.0, 0.0, 0.13, 0.04, 0.1, 0.05], "other_optical_frequencies_cm-1": [53, 59, 68, 80, 80, 96, 97, 110, 114, 122, 135, 152, 157, 157, 175, 200, 220, 236, 240, 247, 254, 315, 316, 346, 578, 588, 595, 639, 744, 758, 940, 963, 1200, 1209, 1281, 1335], "highest_polar_longitudinal_frequency_cm-1": 1402}, "structure": {"cell": {"a": 6.478, "b": 5.336, "c": 11.384, "beta": 95.91}, "sites": [["Ba", "2e", 0.0939, 0.25, 0.2084], ["Ba", "2e", 0.3413, 0.25, 0.5735], ["Gd", "2e", 0.3461, 0.25, 0.9114], ["B", "2e", 0.6249, 0.25, 0.2778], ["B", "2e", 0.7894, 0.25, 0.9246], ["O", "2e", 0.4748, 0.25, 0.3545], ["O", "2e", 0.9902, 0.25, 0.9023], ["O", "4f", 0.2893, 0.5292, 0.7584], ["O", "4f", 0.3227, 0.5306, 0.0673], ["Cl", "2e", 0.8497, 0.25, 0.5848]], "relaxed_in": "r²SCAN", "starting_structure": "a calculated one from the Materials Project"}, "ground_state": {"method": "r²SCAN", "program": "dft", "energy_above_hull_meV_per_atom": 0, "magnetic_order": "antiferromagnetic"}, "notes_on_the_results": {"notes": ["Of the 8.62 that the ions add to the mean permittivity, 2.00 comes from the vibration at 84 cm⁻¹ (kinetic energy 44% Cl, 33% Ba and 16% O), 1.02 from that at 146 cm⁻¹ (57% Cl, 21% Ba and 13% O) and 0.97 from that at 80 cm⁻¹ (61% Ba and 35% Cl). The lowest vibration that adds 0.1 or more is at 49 cm⁻¹ (54% Ba, 22% Gd and 15% Cl), and adds 0.41. The polar vibrations' mean frequency, weighted by what each adds and taken over inverse squares, is 104 cm⁻¹.", "The lowest optical vibration's kinetic energy is 54% Ba, 22% Gd and 15% Cl, and the highest one's 72% B and 28% O.", "The structure's symmetry forbids piezoelectricity.", "For comparison, the crystal was relaxed again and calculated wholly in PBEsol. Its volume there is 2.3% smaller. Its gap on the k-mesh is then 3.53 eV. That gives a mean electronic permittivity of 3.44 and a static one of 13.4, with the lowest vibration at 47 cm⁻¹. That relaxation, and any run in PBEsol with phonons or Berry phases, count in this record's times, but not in its values."]}, "run_times": {"this_property": ["r²SCAN finite-difference Γ-point phonons with their ground state (24 atoms, 24 k-points, spin-polarised): 18 min on 16 vCPUs (AMD EPYC).", "r²SCAN single point with Berry-phase polarisation, 45 runs (24 atoms, 40 k-points, spin-polarised): 19 to 32 s each on 16 vCPUs (AMD EPYC), summing to 17 min.", "HSE06 single point (24 atoms, 8 k-points, spin-polarised): 39 s on 16 vCPUs (AMD EPYC).", "HSE06 DFPT permittivity and Born charges with their ground state (24 atoms, 8 k-points, further k-points of its own for the field's response, spin-polarised): 5.7 min on 32 vCPUs (AMD EPYC).", "PBEsol single point (24 atoms, 24 k-points, spin-polarised): 24 s on 4 vCPUs (AMD EPYC).", "PBEsol single point (24 atoms, 108 k-points, spin-polarised): 26 s on 16 vCPUs (AMD EPYC).", "PBEsol relaxation (24 atoms, 24 k-points, spin-polarised, 7 steps): 27 s on 16 vCPUs (AMD EPYC).", "PBEsol single point with band energies, 3 runs (24 atoms, 108 k-points, spin-polarised): from 33 s (bands at 20 k-points) to 36 s (bands at 27 k-points) on 16 vCPUs (AMD EPYC), summing to 1.7 min.", "PBEsol DFPT Γ-point phonons, permittivity and Born charges with their ground state (24 atoms, 24 k-points, further k-points of its own for the field's response, spin-polarised): 3.5 min on 16 vCPUs (AMD EPYC).", "Together these used 14 vCPU-hours."]}}